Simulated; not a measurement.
{"series": "The resistivity of foreign atoms between the sites of ZrSi", "what_changes": "the foreign element", "about": "These values are gathered from the members' own records, and the series may have further members that aren't given here. A pair of members is compared in the methods that have both. The methods disagree on it if two put it in opposite orders, each by more than any stated margin, and it's otherwise too close to tell if one is within that margin. Signs are counted likewise. A percentage is null where the mean size is within the margin. Agreement between methods doesn't show that they're right.", "quantities": [{"quantity": "the added resistivity in the dilute limit, in µΩ·cm per at.%, as a mean over directions", "methods_and_checks": ["The cold residual resistivity of a lone relaxed defect, by plane-wave PAW DFT, with no spin–orbit coupling. This method passed its lab check on elemental metals. The main method differed from the measured residual resistivities of 67 solutes and vacancies, in 12 elemental metals, by 30% on average, where our limit for passing is 35%. The 6 vacancies were off by a factor of 1.6 on average (5 too high), and the 12 solutes in cobalt by a factor of 1.6 on average (11 too low). The worst was a magnetic solute, too low by a factor of 4.9 in r²SCAN, but within a quarter in three other functionals. The main method differed from 6 less certain values, among them Ru's only two, by a factor of 2.3 on average. We found no measurement for Rh, Ir or a compound."], "members": [{"member": "C", "r²SCAN": 45.2, "PBEsol": 42.3, "RPBE": 44.7, "LAK": 48.1}, {"member": "N", "note": "Another form lies within 0.04 eV, and may be the real one.", "r²SCAN": 47.6, "PBEsol": 47.2, "RPBE": 47.8, "LAK": 46.9}, {"member": "O", "r²SCAN": 22.2, "PBEsol": 22.1, "RPBE": 22.4, "LAK": 22.1}, {"member": "Cl", "r²SCAN": 29.8, "PBEsol": 29.4, "RPBE": 29.5, "LAK": 29.8}], "agreement": {"margin": 0.1, "all methods": {"on_each_member's_sign": {"agree": 4, "disagree": 0}, "on_each_pair's_order": {"agree": 5, "disagree": 1}}, "PBEsol against r²SCAN": {"on_each_member's_sign": {"agree": 4, "disagree": 0}, "on_each_pair's_order": {"agree": 6, "disagree": 0}, "mean_difference": -0.95, "mean_absolute_difference_as_percent_of_the_mean_size": 2.6, "mean_absolute_difference_in_changes_between_members_as_percent_of_their_mean_size": 9.2}, "RPBE against r²SCAN": {"on_each_member's_sign": {"agree": 4, "disagree": 0}, "on_each_pair's_order": {"agree": 6, "disagree": 0}, "mean_difference": -0.1, "mean_absolute_difference_as_percent_of_the_mean_size": 0.8, "mean_absolute_difference_in_changes_between_members_as_percent_of_their_mean_size": 2.8}, "LAK against r²SCAN": {"on_each_member's_sign": {"agree": 4, "disagree": 0}, "on_each_pair's_order": {"agree": 5, "disagree": 1}, "mean_difference": 0.525, "mean_absolute_difference_as_percent_of_the_mean_size": 2.6, "mean_absolute_difference_in_changes_between_members_as_percent_of_their_mean_size": 11.9}}}]}